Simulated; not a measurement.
{"formula": "PrAs", "space_group": "Fm-3m", "property": "relaxed structure and ground state", "method": {"name": "r²SCAN", "program": "VASP 6.6.1", "in_general": "The crystal is relaxed with density functional theory in VASP, a plane-wave PAW code, using r²SCAN, a meta-GGA functional, with spin. DFT starts from a learned potential's guess (PET-MAD or PET-OMat) where that lies near the starting structure, and from the starting structure too where the guess goes far. A few collinear magnetic orders are tried wherever a moment survives, and the relaxation keeps the starting symmetry unless such an order lowers it. All this is at 0 K, for perfectly ordered crystals, without zero-point energy, spin–orbit coupling, a Hubbard U or long-range dispersion forces. VASP gives the energies, forces and stresses, and our own optimiser moves the atoms and the cell, with the stress corrected for the finite cutoff.", "caveats": ["Holding 4f in the core leaves false steps in formation energy. Beyond La's own error against measurement, our sesquioxides in plain r²SCAN are bound too weakly by 0.4 eV for each Pr, 0.2 for Nd and 0.1 for Sm, Gd or Lu, and too strongly by 0.1 for Tb to Er and 0.25 for Tm.", "The steps are smaller in halides and alloys. The energy above competing phases mostly cancels these steps. A frozen 4f shell overstates the lanthanides' contraction. In our r²SCAN tests against measured cells, insulators' volumes were typically 2% too large with Pr or Nd and 1 to 2% too small with Dy to Tm, against 0.5% too large with Y, La or Lu.", "Our PAW files hold the 4f electrons of Pr in the core, as those of a trivalent ion, so its 4f moments and levels are left out unless a method treats that shell by name."]}, "notes": ["Pr is calculated as trivalent, with its 4f electrons held in the core, so their moment and levels are left out.", "Holding 4f in the core leaves false steps in formation energy. Beyond La's own error against measurement, our sesquioxides in plain r²SCAN are bound too weakly by 0.4 eV for each Pr, 0.2 for Nd and 0.1 for Sm, Gd or Lu, and too strongly by 0.1 for Tb to Er and 0.25 for Tm. The steps are smaller in halides and alloys. The energy above competing phases mostly cancels these steps. A frozen 4f shell overstates the lanthanides' contraction. In our r²SCAN tests against measured cells, insulators' volumes were typically 2% too large with Pr or Nd and 1 to 2% too small with Dy to Tm, against 0.5% too large with Y, La or Lu."], "structure": {"cell": {"a": 6.09}, "sites": [["Pr", "4a", 0, 0, 0], ["As", "4b", 0.5, 0.5, 0.5]], "relaxed_in": "r²SCAN", "starting_structure": "a measured one from the Crystallography Open Database", "before_relaxation": {"space_group": "Fm-3m", "cell": {"a": 5.997}, "sites": [["Pr", "4a", 0, 0, 0], ["As", "4b", 0.5, 0.5, 0.5]]}}, "values": {"volume_Å3_per_atom": 28.24, "density_g_per_cm3": 6.35, "formation_energy_eV_per_atom": -1.779, "band_gap_eV": 0.0, "magnetic_order_without_4f_moments": "none"}, "measured": ["Measured at an unlisted temperature: a = 5.997 Å (Wyckoff, Crystal Structures, volume 1, 1963; COD 9008698). The relaxed volume is 4.7% larger."], "notes_on_the_results": {"notes": ["Relaxed PrAs: space group Fm-3m, 2 atoms in the primitive cell, 28.24 Å³ per atom, 6.35 g/cm³", "Neighbours: Pr has 6 As at 3.05 Å [PrAs₆ octahedron]. As has 6 Pr at 3.05 Å.", "Formation energy: −1.779 eV per atom, from double hcp Pr (space group P6_3/mmc) and black As (space group Cmce, not its usual form).", "Magnetism: no moments. No lower state came from starting with parallel spins. Pr's 4f moment is left out, since its 4f electrons are held in the core.", "Band gap (r²SCAN): none, as the valence and conduction bands overlap, by at least 0.56 eV. The density of states at the Fermi level, averaged over about 0.1 eV, is 0.08 per eV per atom."]}, "run_times": {"this_calculation": ["VASP, r²SCAN single point, 3 runs (2 atoms, light settings): from 10 s (5×5×5 k-mesh, spin-polarised) to 26 s (9×9×9 k-mesh, spin-polarised) on 4 vCPUs (AMD EPYC), summing to 49 s.", "The learned potential PET-OMat, finite-difference Hessian to precondition DFT's relaxation, 2 runs (2 atoms): 11 to 13 s each on 4 vCPUs (AMD EPYC).", "VASP, r²SCAN relaxation, 2 runs (2 atoms, 3 steps): 40 s (1,024 k-points) and 67 s (2,000 k-points) on 4 vCPUs (AMD EPYC).", "VASP, r²SCAN single point with band energies (2 atoms, 9×9×9 k-mesh, bands at 311 k-points): 56 s on 4 vCPUs (AMD EPYC).", "Together these used 16 vCPU-minutes."]}}